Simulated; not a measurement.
{"formula": "SrCrO4", "space_group": "P2_1/c", "property": "the gap and the moments in a hybrid functional", "method": {"name": "a hybrid functional, starting from the crystal as relaxed in r²SCAN", "program": "dft", "settings": {"hybrid": "B3LYP"}, "run_in": "B3LYP", "as_run": ["The DFT code calculated the crystal as relaxed in r²SCAN, with no atom moved, in B3LYP, which has 20% exact exchange at every range, with parameters fitted to molecules."], "in_general": "Bands and any moments are made self-consistent in the hybrid from the ground state's magnetic order, with atoms held and without spin–orbit coupling. The less a crystal screens, the more exact exchange it needs. In our tests against 125 nonmagnetic solids' measured gaps, HSE06 was mostly nearer where PBE0 gave under 5 eV, which averaged 0.5 too wide. PBE0 was nearer above. Beyond 6.5 eV both fell short. The DFT code gives the levels and the moments, and our own scripts find the band edges among them."}, "notes": ["The DFT code calculated the crystal as relaxed in r²SCAN, with no atom moved, in B3LYP, which has 20% exact exchange at every range, with parameters fitted to molecules."], "structure": {"cell": {"a": 6.734, "b": 7.392, "c": 8.595, "beta": 126.57}, "sites": [["Sr", "4e", 0.1709, 0.1578, 0.2731], ["Cr", "4e", 0.3119, 0.6652, 0.1971], ["O", "4e", 0.1199, 0.6618, 0.6197], ["O", "4e", 0.2003, 0.5046, 0.2568], ["O", "4e", 0.33, 0.6019, 0.0238], ["O", "4e", 0.4071, 0.2202, 0.1217]], "relaxed_in": "r²SCAN", "starting_structure": "a measured one from the Crystallography Open Database"}, "values": {"band_gap_by_B3LYP_in_eV": 4.59}, "notes_on_the_results": {"notes": ["Band gap (B3LYP): 4.59 eV, indirect, from the zone-boundary point k = (0.5, 0, 0) to a point near k = (0.25, 0.19, 0.17). At their nearest, the two edges' k-points lie 0.28 Å⁻¹ apart. The least direct gap is 4.61 eV, at a point near k = (0.5, 0.09, 0). r²SCAN's own gap is 3.12 eV, from the zone-boundary point k = (0.5, 0, 0) to a point near k = (0.1, 0.17, 0.13), and its least direct gap is 3.15 eV. Here k is in the reciprocal axes of the conventional cell."]}, "run_times": {"this_calculation": ["B3LYP single point with band energies (24 atoms, 20 k-points, bands at 10 k-points): 35 s on 16 vCPUs (AMD EPYC)."]}}